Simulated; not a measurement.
{"series": "the step X–H + HF → X–F + H₂ (X is the site's own atom), at the dangling bonds in a stack of SiO₂ on strained Si₀.₇₅Ge₀.₂₅(110)", "what_changes": "the site", "about": "These values are gathered from the members' own records, and the series may have further members that aren't given here. A pair of members is compared in the methods that have both. The methods disagree on it if two put it in opposite orders, each by more than any stated margin, and it's otherwise too close to tell if one is within that margin. Signs are counted likewise. A percentage is null where the mean size is within the margin. Agreement between methods doesn't show that they're right.", "quantities": [{"quantity": "the barrier from the start, in eV", "methods_and_checks": ["Plane-wave PAW DFT, with waves that fade out about a cutoff of 510 eV and end at 561, the one k-point (¼, ¼, ¼) and 0.01 eV of Gaussian smearing. A learned potential proposed each route, and r²SCAN and HSE06 each relaxed its ends and its elastic band, unless a member's note says otherwise. The other hybrids are single points on HSE06's path, and the other functionals on r²SCAN's. Each member has its own lowest route, so the partner atoms can differ, as well as what the series changes. A route has a start and an end. Each is this route's own local minimum, with the reactants or the products side by side, and their lowest form can lie well under it. A site alone was relaxed once from the clean stack's structure, with no search for lower forms. Against 10 measured activation energies of H₂'s reaction with dangling bonds and of the H's loss, with zero-point terms, HSE06 was 0.35 eV off on average (16% of their size). That missed our marks, but beat predicting no change between like cases. The others' mean misses were: HISS 0.36 eV (17%), r²SCAN 0.39 eV (18%). At the Si and Ge of a channel, its barriers counted from H₂ in the gas were on average 0.33 eV too low (21%), and its energies to free an H atom 0.48 eV too high (18%). Some of the measured barriers count from H₂ dissolved in the oxide, which could move that first error by 0.1 eV (6%) either way. Those are all in Si, SiGe, SiC or SiO₂, and no other material's, passivant's or step's energy was checked."], "members": [{"member": "a dangling bond on Si, backed by three O, at H127, 4.3 Å into the amorphous SiO₂ from interface 2, strained Si₀.₇₅Ge₀.₂₅(110) under SiO₂", "note": "In r²SCAN another route's end, with the products placed otherwise, lies 0.13 eV under this one's, so the barrier from there is that much higher.", "HSE06": 1.71, "HISS": 1.82, "r²SCAN": 1.57, "r²SCAN+rVV10": 1.55, "RPBE": 1.6}, {"member": "a dangling bond on Si, backed by three Si (a centre of the Pb family), at H121, 0.9 Å into the Si₀.₇₅Ge₀.₂₅ from interface 1, strained Si₀.₇₅Ge₀.₂₅(110) under SiO₂", "HSE06": 1.7, "HISS": 1.83, "r²SCAN": 1.62, "r²SCAN+rVV10": 1.63, "RPBE": 1.57}, {"member": "a dangling bond on Si, backed by three Si (a centre of the Pb family), at H124, 0.7 Å into the Si₀.₇₅Ge₀.₂₅ from interface 2, strained Si₀.₇₅Ge₀.₂₅(110) under SiO₂", "note": "In HSE06 and r²SCAN the program warned that an end may lie above its minimum, which would make the barrier from it too low. In HSE06 the path dips at least 0.07 eV under its start on that side of the top, so the barrier from that dip is higher. In r²SCAN another route's end, with the products placed otherwise, lies 0.68 eV under this one's, so the barrier from there is that much higher.", "HSE06": 1.42, "HISS": 1.55, "r²SCAN": 1.31, "r²SCAN+rVV10": 1.31, "RPBE": 1.16}, {"member": "a dangling bond on Si, backed by two O and one Si, at H123, 1.4 Å into the amorphous SiO₂ from interface 1, strained Si₀.₇₅Ge₀.₂₅(110) under SiO₂", "note": "In r²SCAN another route's end, with the products placed otherwise, lies 0.50 eV under this one's, so the barrier from there is that much higher.", "HSE06": 1.55, "HISS": 1.66, "r²SCAN": 1.45, "r²SCAN+rVV10": 1.45, "RPBE": 1.48}], "agreement": {"margin": 0.05, "all methods": {"on_each_member's_sign": {"agree": 4, "disagree": 0}, "on_each_pair's_order": {"agree": 5, "disagree": 0, "too_close_to_tell": 1}}, "HISS against HSE06": {"on_each_member's_sign": {"agree": 4, "disagree": 0}, "on_each_pair's_order": {"agree": 5, "disagree": 0, "too_close_to_tell": 1}, "mean_difference": 0.12, "mean_absolute_difference_as_percent_of_the_mean_size": 7.5, "mean_absolute_difference_in_changes_between_members_as_percent_of_their_mean_size": 7.8}, "r²SCAN against HSE06": {"on_each_member's_sign": {"agree": 4, "disagree": 0}, "on_each_pair's_order": {"agree": 5, "disagree": 0, "too_close_to_tell": 1}, "mean_difference": -0.107, "mean_absolute_difference_as_percent_of_the_mean_size": 6.7, "mean_absolute_difference_in_changes_between_members_as_percent_of_their_mean_size": 18.6}, "r²SCAN+rVV10 against HSE06": {"on_each_member's_sign": {"agree": 4, "disagree": 0}, "on_each_pair's_order": {"agree": 5, "disagree": 0, "too_close_to_tell": 1}, "mean_difference": -0.11, "mean_absolute_difference_as_percent_of_the_mean_size": 6.9, "mean_absolute_difference_in_changes_between_members_as_percent_of_their_mean_size": 27.5}, "RPBE against HSE06": {"on_each_member's_sign": {"agree": 4, "disagree": 0}, "on_each_pair's_order": {"agree": 5, "disagree": 0, "too_close_to_tell": 1}, "mean_difference": -0.142, "mean_absolute_difference_as_percent_of_the_mean_size": 8.9, "mean_absolute_difference_in_changes_between_members_as_percent_of_their_mean_size": 57.8}}}, {"quantity": "the reverse barrier, in eV", "methods_and_checks": ["Plane-wave PAW DFT, with waves that fade out about a cutoff of 510 eV and end at 561, the one k-point (¼, ¼, ¼) and 0.01 eV of Gaussian smearing. A learned potential proposed each route, and r²SCAN and HSE06 each relaxed its ends and its elastic band, unless a member's note says otherwise. The other hybrids are single points on HSE06's path, and the other functionals on r²SCAN's. Each member has its own lowest route, so the partner atoms can differ, as well as what the series changes. A route has a start and an end. Each is this route's own local minimum, with the reactants or the products side by side, and their lowest form can lie well under it. A site alone was relaxed once from the clean stack's structure, with no search for lower forms. Against 10 measured activation energies of H₂'s reaction with dangling bonds and of the H's loss, with zero-point terms, HSE06 was 0.35 eV off on average (16% of their size). That missed our marks, but beat predicting no change between like cases. The others' mean misses were: HISS 0.36 eV (17%), r²SCAN 0.39 eV (18%). At the Si and Ge of a channel, its barriers counted from H₂ in the gas were on average 0.33 eV too low (21%), and its energies to free an H atom 0.48 eV too high (18%). Some of the measured barriers count from H₂ dissolved in the oxide, which could move that first error by 0.1 eV (6%) either way. Those are all in Si, SiGe, SiC or SiO₂, and no other material's, passivant's or step's energy was checked."], "members": [{"member": "a dangling bond on Si, backed by three O, at H127, 4.3 Å into the amorphous SiO₂ from interface 2, strained Si₀.₇₅Ge₀.₂₅(110) under SiO₂", "note": "In r²SCAN another route's end, with the products placed otherwise, lies 0.13 eV under this one's, so the barrier from there is that much higher.", "HSE06": 2.45, "HISS": 2.64, "r²SCAN": 2.45, "r²SCAN+rVV10": 2.43, "RPBE": 2.28}, {"member": "a dangling bond on Si, backed by three Si (a centre of the Pb family), at H121, 0.9 Å into the Si₀.₇₅Ge₀.₂₅ from interface 1, strained Si₀.₇₅Ge₀.₂₅(110) under SiO₂", "HSE06": 2.26, "HISS": 2.43, "r²SCAN": 2.16, "r²SCAN+rVV10": 2.15, "RPBE": 2.04}, {"member": "a dangling bond on Si, backed by three Si (a centre of the Pb family), at H124, 0.7 Å into the Si₀.₇₅Ge₀.₂₅ from interface 2, strained Si₀.₇₅Ge₀.₂₅(110) under SiO₂", "note": "In HSE06 and r²SCAN the program warned that an end may lie above its minimum, which would make the barrier from it too low. In HSE06 the path dips at least 0.07 eV under its start on that side of the top, so the barrier from that dip is higher. In r²SCAN another route's end, with the products placed otherwise, lies 0.68 eV under this one's, so the barrier from there is that much higher.", "HSE06": 1.3, "HISS": 1.37, "r²SCAN": 1.22, "r²SCAN+rVV10": 1.21, "RPBE": 1.26}, {"member": "a dangling bond on Si, backed by two O and one Si, at H123, 1.4 Å into the amorphous SiO₂ from interface 1, strained Si₀.₇₅Ge₀.₂₅(110) under SiO₂", "note": "In r²SCAN another route's end, with the products placed otherwise, lies 0.50 eV under this one's, so the barrier from there is that much higher.", "HSE06": 2.06, "HISS": 2.25, "r²SCAN": 2.07, "r²SCAN+rVV10": 2.07, "RPBE": 1.82}], "agreement": {"margin": 0.05, "all methods": {"on_each_member's_sign": {"agree": 4, "disagree": 0}, "on_each_pair's_order": {"agree": 6, "disagree": 0}}, "HISS against HSE06": {"on_each_member's_sign": {"agree": 4, "disagree": 0}, "on_each_pair's_order": {"agree": 6, "disagree": 0}, "mean_difference": 0.155, "mean_absolute_difference_as_percent_of_the_mean_size": 7.7, "mean_absolute_difference_in_changes_between_members_as_percent_of_their_mean_size": 10.4}, "r²SCAN against HSE06": {"on_each_member's_sign": {"agree": 4, "disagree": 0}, "on_each_pair's_order": {"agree": 6, "disagree": 0}, "mean_difference": -0.0425, "mean_absolute_difference_as_percent_of_the_mean_size": 2.4, "mean_absolute_difference_in_changes_between_members_as_percent_of_their_mean_size": 11.2}, "r²SCAN+rVV10 against HSE06": {"on_each_member's_sign": {"agree": 4, "disagree": 0}, "on_each_pair's_order": {"agree": 6, "disagree": 0}, "mean_difference": -0.0525, "mean_absolute_difference_as_percent_of_the_mean_size": 2.9, "mean_absolute_difference_in_changes_between_members_as_percent_of_their_mean_size": 11.8}, "RPBE against HSE06": {"on_each_member's_sign": {"agree": 4, "disagree": 0}, "on_each_pair's_order": {"agree": 6, "disagree": 0}, "mean_difference": -0.168, "mean_absolute_difference_as_percent_of_the_mean_size": 8.3, "mean_absolute_difference_in_changes_between_members_as_percent_of_their_mean_size": 17.8}}}, {"quantity": "the reaction energy, in eV", "methods_and_checks": ["Plane-wave PAW DFT, with waves that fade out about a cutoff of 510 eV and end at 561, the one k-point (¼, ¼, ¼) and 0.01 eV of Gaussian smearing. A learned potential proposed each route, and r²SCAN and HSE06 each relaxed its ends and its elastic band, unless a member's note says otherwise. The other hybrids are single points on HSE06's path, and the other functionals on r²SCAN's. Each member has its own lowest route, so the partner atoms can differ, as well as what the series changes. A route has a start and an end. Each is this route's own local minimum, with the reactants or the products side by side, and their lowest form can lie well under it. A site alone was relaxed once from the clean stack's structure, with no search for lower forms. Against 10 measured activation energies of H₂'s reaction with dangling bonds and of the H's loss, with zero-point terms, HSE06 was 0.35 eV off on average (16% of their size). That missed our marks, but beat predicting no change between like cases. The others' mean misses were: HISS 0.36 eV (17%), r²SCAN 0.39 eV (18%). At the Si and Ge of a channel, its barriers counted from H₂ in the gas were on average 0.33 eV too low (21%), and its energies to free an H atom 0.48 eV too high (18%). Some of the measured barriers count from H₂ dissolved in the oxide, which could move that first error by 0.1 eV (6%) either way. Those are all in Si, SiGe, SiC or SiO₂, and no other material's, passivant's or step's energy was checked."], "members": [{"member": "a dangling bond on Si, backed by three O, at H127, 4.3 Å into the amorphous SiO₂ from interface 2, strained Si₀.₇₅Ge₀.₂₅(110) under SiO₂", "note": "In r²SCAN another route's end, with the products placed otherwise, lies 0.13 eV under this one's, so the barrier from there is that much higher.", "HSE06": -0.74, "HISS": -0.82, "r²SCAN": -0.88, "r²SCAN+rVV10": -0.88, "RPBE": -0.68}, {"member": "a dangling bond on Si, backed by three Si (a centre of the Pb family), at H121, 0.9 Å into the Si₀.₇₅Ge₀.₂₅ from interface 1, strained Si₀.₇₅Ge₀.₂₅(110) under SiO₂", "HSE06": -0.56, "HISS": -0.6, "r²SCAN": -0.54, "r²SCAN+rVV10": -0.52, "RPBE": -0.47}, {"member": "a dangling bond on Si, backed by three Si (a centre of the Pb family), at H124, 0.7 Å into the Si₀.₇₅Ge₀.₂₅ from interface 2, strained Si₀.₇₅Ge₀.₂₅(110) under SiO₂", "note": "In HSE06 and r²SCAN the program warned that an end may lie above its minimum, which would make the barrier from it too low. In HSE06 the path dips at least 0.07 eV under its start on that side of the top, so the barrier from that dip is higher. In r²SCAN another route's end, with the products placed otherwise, lies 0.68 eV under this one's, so the barrier from there is that much higher.", "HSE06": 0.12, "HISS": 0.17, "r²SCAN": 0.09, "r²SCAN+rVV10": 0.1, "RPBE": -0.1}, {"member": "a dangling bond on Si, backed by two O and one Si, at H123, 1.4 Å into the amorphous SiO₂ from interface 1, strained Si₀.₇₅Ge₀.₂₅(110) under SiO₂", "note": "In r²SCAN another route's end, with the products placed otherwise, lies 0.50 eV under this one's, so the barrier from there is that much higher.", "HSE06": -0.51, "HISS": -0.6, "r²SCAN": -0.62, "r²SCAN+rVV10": -0.62, "RPBE": -0.34}], "agreement": {"margin": 0.05, "all methods": {"on_each_member's_sign": {"agree": 3, "disagree": 1}, "on_each_pair's_order": {"agree": 5, "disagree": 1}}, "HISS against HSE06": {"on_each_member's_sign": {"agree": 4, "disagree": 0}, "on_each_pair's_order": {"agree": 5, "disagree": 0, "too_close_to_tell": 1}, "mean_difference": -0.04, "mean_absolute_difference_as_percent_of_the_mean_size": 13.5, "mean_absolute_difference_in_changes_between_members_as_percent_of_their_mean_size": 17.5}, "r²SCAN against HSE06": {"on_each_member's_sign": {"agree": 4, "disagree": 0}, "on_each_pair's_order": {"agree": 5, "disagree": 0, "too_close_to_tell": 1}, "mean_difference": -0.065, "mean_absolute_difference_as_percent_of_the_mean_size": 15.5, "mean_absolute_difference_in_changes_between_members_as_percent_of_their_mean_size": 21.3}, "r²SCAN+rVV10 against HSE06": {"on_each_member's_sign": {"agree": 4, "disagree": 0}, "on_each_pair's_order": {"agree": 5, "disagree": 0, "too_close_to_tell": 1}, "mean_difference": -0.0575, "mean_absolute_difference_as_percent_of_the_mean_size": 16.1, "mean_absolute_difference_in_changes_between_members_as_percent_of_their_mean_size": 24.0}, "RPBE against HSE06": {"on_each_member's_sign": {"agree": 3, "disagree": 1}, "on_each_pair's_order": {"agree": 5, "disagree": 0, "too_close_to_tell": 1}, "mean_difference": 0.025, "mean_absolute_difference_as_percent_of_the_mean_size": 28.0, "mean_absolute_difference_in_changes_between_members_as_percent_of_their_mean_size": 45.6}}}, {"quantity": "the top's height over the separated reactants, with the site neutral, any molecule in the gas and any carrier at the band edge of Si₀.₇₅Ge₀.₂₅, in eV", "methods_and_checks": ["Plane-wave PAW DFT, with waves that fade out about a cutoff of 510 eV and end at 561, the one k-point (¼, ¼, ¼) and 0.01 eV of Gaussian smearing. A learned potential proposed each route, and r²SCAN and HSE06 each relaxed its ends and its elastic band, unless a member's note says otherwise. The other hybrids are single points on HSE06's path, and the other functionals on r²SCAN's. Each member has its own lowest route, so the partner atoms can differ, as well as what the series changes. A route has a start and an end. Each is this route's own local minimum, with the reactants or the products side by side, and their lowest form can lie well under it. A site alone was relaxed once from the clean stack's structure, with no search for lower forms. Against 10 measured activation energies of H₂'s reaction with dangling bonds and of the H's loss, with zero-point terms, HSE06 was 0.35 eV off on average (16% of their size). That missed our marks, but beat predicting no change between like cases. The others' mean misses were: HISS 0.36 eV (17%), r²SCAN 0.39 eV (18%). At the Si and Ge of a channel, its barriers counted from H₂ in the gas were on average 0.33 eV too low (21%), and its energies to free an H atom 0.48 eV too high (18%). Some of the measured barriers count from H₂ dissolved in the oxide, which could move that first error by 0.1 eV (6%) either way. Those are all in Si, SiGe, SiC or SiO₂, and no other material's, passivant's or step's energy was checked."], "members": [{"member": "a dangling bond on Si, backed by three O, at H127, 4.3 Å into the amorphous SiO₂ from interface 2, strained Si₀.₇₅Ge₀.₂₅(110) under SiO₂", "note": "In r²SCAN another route's end, with the products placed otherwise, lies 0.13 eV under this one's, so the barrier from there is that much higher.", "HSE06": 1.53, "HISS": 1.59, "r²SCAN": 1.24, "r²SCAN+rVV10": 1.08, "RPBE": 1.78}, {"member": "a dangling bond on Si, backed by three Si (a centre of the Pb family), at H121, 0.9 Å into the Si₀.₇₅Ge₀.₂₅ from interface 1, strained Si₀.₇₅Ge₀.₂₅(110) under SiO₂", "HSE06": 1.61, "HISS": 1.71, "r²SCAN": 1.33, "r²SCAN+rVV10": 1.17, "RPBE": 1.75}, {"member": "a dangling bond on Si, backed by three Si (a centre of the Pb family), at H124, 0.7 Å into the Si₀.₇₅Ge₀.₂₅ from interface 2, strained Si₀.₇₅Ge₀.₂₅(110) under SiO₂", "note": "In HSE06 and r²SCAN the program warned that an end may lie above its minimum, which would make the barrier from it too low. In HSE06 the path dips at least 0.07 eV under its start on that side of the top, so the barrier from that dip is higher. In r²SCAN another route's end, with the products placed otherwise, lies 0.68 eV under this one's, so the barrier from there is that much higher.", "HSE06": 2.09, "HISS": 2.14, "r²SCAN": 1.8, "r²SCAN+rVV10": 1.63, "RPBE": 2.39}, {"member": "a dangling bond on Si, backed by two O and one Si, at H123, 1.4 Å into the amorphous SiO₂ from interface 1, strained Si₀.₇₅Ge₀.₂₅(110) under SiO₂", "note": "In r²SCAN another route's end, with the products placed otherwise, lies 0.50 eV under this one's, so the barrier from there is that much higher.", "HSE06": 1.34, "HISS": 1.4, "r²SCAN": 1.07, "r²SCAN+rVV10": 0.92, "RPBE": 1.58}], "agreement": {"margin": 0.05, "all methods": {"on_each_member's_sign": {"agree": 4, "disagree": 0}, "on_each_pair's_order": {"agree": 5, "disagree": 0, "too_close_to_tell": 1}}, "HISS against HSE06": {"on_each_member's_sign": {"agree": 4, "disagree": 0}, "on_each_pair's_order": {"agree": 6, "disagree": 0}, "mean_difference": 0.0675, "mean_absolute_difference_as_percent_of_the_mean_size": 4.1, "mean_absolute_difference_in_changes_between_members_as_percent_of_their_mean_size": 6.4}, "r²SCAN against HSE06": {"on_each_member's_sign": {"agree": 4, "disagree": 0}, "on_each_pair's_order": {"agree": 6, "disagree": 0}, "mean_difference": -0.282, "mean_absolute_difference_as_percent_of_the_mean_size": 17.2, "mean_absolute_difference_in_changes_between_members_as_percent_of_their_mean_size": 3.0}, "r²SCAN+rVV10 against HSE06": {"on_each_member's_sign": {"agree": 4, "disagree": 0}, "on_each_pair's_order": {"agree": 6, "disagree": 0}, "mean_difference": -0.443, "mean_absolute_difference_as_percent_of_the_mean_size": 26.9, "mean_absolute_difference_in_changes_between_members_as_percent_of_their_mean_size": 5.6}, "RPBE against HSE06": {"on_each_member's_sign": {"agree": 4, "disagree": 0}, "on_each_pair's_order": {"agree": 5, "disagree": 0, "too_close_to_tell": 1}, "mean_difference": 0.233, "mean_absolute_difference_as_percent_of_the_mean_size": 14.2, "mean_absolute_difference_in_changes_between_members_as_percent_of_their_mean_size": 21.0}}}, {"quantity": "the reaction energy between the separated reactants and products, in eV", "methods_and_checks": ["Plane-wave PAW DFT, with waves that fade out about a cutoff of 510 eV and end at 561, the one k-point (¼, ¼, ¼) and 0.01 eV of Gaussian smearing. A learned potential proposed each route, and r²SCAN and HSE06 each relaxed its ends and its elastic band, unless a member's note says otherwise. The other hybrids are single points on HSE06's path, and the other functionals on r²SCAN's. Each member has its own lowest route, so the partner atoms can differ, as well as what the series changes. A route has a start and an end. Each is this route's own local minimum, with the reactants or the products side by side, and their lowest form can lie well under it. A site alone was relaxed once from the clean stack's structure, with no search for lower forms. Against 10 measured activation energies of H₂'s reaction with dangling bonds and of the H's loss, with zero-point terms, HSE06 was 0.35 eV off on average (16% of their size). That missed our marks, but beat predicting no change between like cases. The others' mean misses were: HISS 0.36 eV (17%), r²SCAN 0.39 eV (18%). At the Si and Ge of a channel, its barriers counted from H₂ in the gas were on average 0.33 eV too low (21%), and its energies to free an H atom 0.48 eV too high (18%). Some of the measured barriers count from H₂ dissolved in the oxide, which could move that first error by 0.1 eV (6%) either way. Those are all in Si, SiGe, SiC or SiO₂, and no other material's, passivant's or step's energy was checked."], "members": [{"member": "a dangling bond on Si, backed by three O, at H127, 4.3 Å into the amorphous SiO₂ from interface 2, strained Si₀.₇₅Ge₀.₂₅(110) under SiO₂", "note": "In r²SCAN another route's end, with the products placed otherwise, lies 0.13 eV under this one's, so the barrier from there is that much higher.", "HSE06": -1.24, "HISS": -1.32, "r²SCAN": -1.45, "r²SCAN+rVV10": -1.5, "RPBE": -1.11}, {"member": "a dangling bond on Si, backed by three Si (a centre of the Pb family), at H121, 0.9 Å into the Si₀.₇₅Ge₀.₂₅ from interface 1, strained Si₀.₇₅Ge₀.₂₅(110) under SiO₂", "HSE06": -0.76, "HISS": -0.8, "r²SCAN": -0.97, "r²SCAN+rVV10": -1.02, "RPBE": -0.76}, {"member": "a dangling bond on Si, backed by three Si (a centre of the Pb family), at H124, 0.7 Å into the Si₀.₇₅Ge₀.₂₅ from interface 2, strained Si₀.₇₅Ge₀.₂₅(110) under SiO₂", "note": "In HSE06 and r²SCAN the program warned that an end may lie above its minimum, which would make the barrier from it too low. In HSE06 the path dips at least 0.07 eV under its start on that side of the top, so the barrier from that dip is higher. In r²SCAN another route's end, with the products placed otherwise, lies 0.68 eV under this one's, so the barrier from there is that much higher.", "HSE06": -0.58, "HISS": -0.62, "r²SCAN": -0.81, "r²SCAN+rVV10": -0.86, "RPBE": -0.51}, {"member": "a dangling bond on Si, backed by two O and one Si, at H123, 1.4 Å into the amorphous SiO₂ from interface 1, strained Si₀.₇₅Ge₀.₂₅(110) under SiO₂", "note": "In r²SCAN another route's end, with the products placed otherwise, lies 0.50 eV under this one's, so the barrier from there is that much higher.", "HSE06": -1.31, "HISS": -1.37, "r²SCAN": -1.53, "r²SCAN+rVV10": -1.58, "RPBE": -1.19}], "agreement": {"margin": 0.05, "all methods": {"on_each_member's_sign": {"agree": 4, "disagree": 0}, "on_each_pair's_order": {"agree": 5, "disagree": 0, "too_close_to_tell": 1}}, "HISS against HSE06": {"on_each_member's_sign": {"agree": 4, "disagree": 0}, "on_each_pair's_order": {"agree": 5, "disagree": 0, "too_close_to_tell": 1}, "mean_difference": -0.055, "mean_absolute_difference_as_percent_of_the_mean_size": 5.7, "mean_absolute_difference_in_changes_between_members_as_percent_of_their_mean_size": 5.2}, "r²SCAN against HSE06": {"on_each_member's_sign": {"agree": 4, "disagree": 0}, "on_each_pair's_order": {"agree": 6, "disagree": 0}, "mean_difference": -0.217, "mean_absolute_difference_as_percent_of_the_mean_size": 22.4, "mean_absolute_difference_in_changes_between_members_as_percent_of_their_mean_size": 2.6}, "r²SCAN+rVV10 against HSE06": {"on_each_member's_sign": {"agree": 4, "disagree": 0}, "on_each_pair's_order": {"agree": 6, "disagree": 0}, "mean_difference": -0.268, "mean_absolute_difference_as_percent_of_the_mean_size": 27.5, "mean_absolute_difference_in_changes_between_members_as_percent_of_their_mean_size": 2.6}, "RPBE against HSE06": {"on_each_member's_sign": {"agree": 4, "disagree": 0}, "on_each_pair's_order": {"agree": 6, "disagree": 0}, "mean_difference": 0.08, "mean_absolute_difference_as_percent_of_the_mean_size": 8.2, "mean_absolute_difference_in_changes_between_members_as_percent_of_their_mean_size": 16.5}}}]}